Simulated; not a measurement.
{"formula": "MoOSeCl7", "space_group": "P-1", "property": "magnetic ground state among collinear orders", "method": {"name": "r²SCAN+U+rVV10 (U = 2.7 eV on Mo)", "program": "dft", "known_error": "On oxides and halides with a U in our tests, it told rightly whether a magnet has a net moment or is an antiferromagnet in 158 of 184, missed measured ordered moments by 0.3 μB on average, and gave an order to 10 of 11 that really have none. Its competing phases and elements may have used any of our builds. Put on one zero, their energies agreed within 0.13 meV per atom in nine of ten, but about one magnetic run in fifty ended in another state."}, "notes": ["The moments are spins alone, and a site's is that within a sphere whose radius is about 0.4 of its atom's shortest bond. That holds only a third to three quarters of a 4d or 5d ion's spin.", "A U can give moments to a compound with one d electron that really has none, as it does the metal SrVO₃, and VO₂, whose ions really pair."], "caution": "Some of these results are doubtful; see the notes after them.", "structure": {"cell": {"a": 7.632, "b": 7.939, "c": 9.458, "alpha": 91.57, "beta": 67.35, "gamma": 72.24}, "sites": [["Mo", "2i", 0.1674, 0.1527, 0.1173], ["O", "2i", 0.0514, 0.7818, 0.8958], ["Se", "2i", 0.4968, 0.2637, 0.712], ["Cl", "2i", 0.1021, 0.2742, 0.3657], ["Cl", "2i", 0.1686, 0.8722, 0.204], ["Cl", "2i", 0.2089, 0.3459, 0.693], ["Cl", "2i", 0.2882, 0.3922, 0.0286], ["Cl", "2i", 0.3184, 0.8893, 0.5223], ["Cl", "2i", 0.4031, 0.9743, 0.866], ["Cl", "2i", 0.4332, 0.4924, 0.3266]], "relaxed_in": "r²SCAN+U+rVV10 (U = 2.7 eV on Mo)", "starting_structure": "a calculated one from the Materials Project"}, "values": {"magnetic_order": "antiferromagnetic", "kind_of_order_is_decided_in_this_method": false, "net_moment_μB_per_formula_unit": 0.0, "site_moments_μB": {"Mo": [0.39, -0.39], "O": [0.09, -0.09]}, "list_of_orders": [{"order": "spins opposed in none of the Mo–Mo pairs at 4.48 Å, all at 5.02 Å and none at 6.19 Å", "energy_meV_per_magnetic_atom": -0.3}, {"order": "spins opposed in none of the Mo–Mo pairs at 4.48 Å, none at 5.02 Å and all at 6.19 Å", "energy_meV_per_magnetic_atom": -0.3}, {"order": "spins opposed in all of the Mo–Mo pairs at 4.48 Å, none at 5.02 Å and all at 6.19 Å", "energy_meV_per_magnetic_atom": -0.3}, {"order": "spins opposed in all of the Mo–Mo pairs at 4.48 Å, all at 5.02 Å and none at 6.19 Å", "energy_meV_per_magnetic_atom": -0.3}, {"order": "the ground state's order (spins opposed in all of the Mo–Mo pairs at 4.48 Å, all at 5.02 Å and all at 6.19 Å)", "energy_meV_per_magnetic_atom": -0.2}, {"order": "parallel spins", "energy_meV_per_magnetic_atom": 0}]}, "ground_state": {"method": "r²SCAN+U+rVV10", "program": "dft", "energy_above_hull_meV_per_atom": 3}, "notes_on_the_results": {"notes": ["By their coarse meshes of k-points, the list's energies can be several meV off.", "The lowest orders that were compared lie within 1 meV per magnetic atom of each other, so in this method the crystal would order only below about 10 K, if at all, unless other pairs of spins couple more strongly.", "The magnetic order is undecided, since the lowest states are too close to rank with confidence. One of them has a net moment of 1.0 μB per formula unit, and the values are for another. Spins are opposed in all of the Mo–Mo pairs at 4.48 Å and in all at 5.02 Å. The spins form alternating (101) layers, 2.9 to 3.9 Å apart.", "This is the lowest state found from 22 collinear starts. The list's distances and energies, per Mo, are from rougher runs with fewer k-points, on the structure relaxed from parallel spins. With the full k-points, and relaxed only where that promised a gain, this state lies 0.2 meV per Mo below parallel spins. Relaxing this order promised next to no gain, so its structure is the one to which the parallel start relaxed. The order that is lowest in the list has no final run to set against this one, so the pattern of the opposed spins is in doubt. The gap depends on the order: in r²SCAN+U+rVV10 and on the same k-points, another state, with a net moment of 1.0 μB per formula unit, has a gap that is 0.11 eV narrower. The list leaves out further states, from −0.2 up.", "The electrons with a U may settle in several states, and this is the lowest that a search found in this cell.", "The gap in r²SCAN+U+rVV10 may be too narrow, but a U on Mo or W can also open a gap in a crystal that is really a metal."]}}